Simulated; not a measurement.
{"formula": "K2CdPu3O12", "space_group": "P2/c", "property": "band gap", "method": {"name": "HSE06, without phonons or spin–orbit coupling", "program": "dft", "known_error": "We have no test on such magnets, and in our tests on four magnetic dioxides of actinides HSE06 missed the measured gap by 0.3 eV on average."}, "notes": ["Spin–orbit coupling, which is left out, splits a partly filled f shell, and may change this gap markedly.", "Coordinates of k are in the reciprocal axes of the conventional cell.", "The remaining notes are on the crystal's structure and ground state.", "A partly filled 5f shell has several states in r²SCAN, and a calculation can end in one that is up to 0.1 eV per atom above the lowest, with another gap and another ranking of the magnetic orders. An order of the 5f electrons can distort a crystal far more here than it really does: in our tests it strained a cubic one by 3.5%.", "r²SCAN puts the filled 5f levels of plutonium too high and the empty ones too low, so the real gap may be much wider than r²SCAN's, as it was by 1.5 to 2 eV in our tests of three dioxides.", "r²SCAN can choose the wrong magnetic order, or give one to a crystal that really has none."], "caution": "The crystal's structure or ground state is in some doubt; see the notes after the results.", "structure": {"cell": {"a": 7.297, "b": 7.825, "c": 11.498, "beta": 117.89}, "sites": [["K", "4g", 0.3023, 0.2466, 0.3374], ["Cd", "2e", 0, 0.7767, 0.25], ["Pu", "2a", 0, 0, 0], ["Pu", "2c", 0, 0.5, 0], ["Pu", "2f", 0.5, 0.7409, 0.25], ["O", "4g", 0.0065, 0.2397, 0.0747], ["O", "4g", 0.1439, 0.4305, 0.9117], ["O", "4g", 0.2015, 0.0584, 0.9556], ["O", "4g", 0.2233, 0.0863, 0.6922], ["O", "4g", 0.2566, 0.4679, 0.6686], ["O", "4g", 0.4845, 0.2602, 0.5926]], "relaxed_in": "r²SCAN", "starting_structure": "a calculated one from the Alexandria database"}, "values": {"band_gap_eV": 2.66, "gap_type": "direct", "valence_top_at": "Γ", "conduction_bottom_at": "Γ", "least_direct_gap_eV": 2.66, "band_gap_with_spin_orbit_eV": null}, "ground_state": {"method": "r²SCAN", "program": "dft", "energy_above_hull_meV_per_atom": 57, "band_gap_eV": 1.21, "band_gap_with_spin_orbit_eV": 0.91, "magnetic_order": "ferromagnetic", "kind_of_order_is_decided_in_this_method": false}, "notes_on_the_results": {"notes": ["Both edges belong to the majority spin.", "The conduction bands are as low at the zone-boundary point k = (0.5, 0, 0), to within 0.01 eV.", "HSE06 with spin–orbit coupling isn't set up here for magnets. The change that the coupling makes in r²SCAN would leave a gap of 2.35 eV, but what it does to this partly filled shell there needn't hold in HSE06.", "The remaining notes are on the crystal's structure and ground state.", "The crystal's relaxation began in space group R-3m with 18 atoms in the primitive cell, and didn't keep that symmetry.", "The ground state's moments on plutonium are the spins alone, without the orbital moments that spin–orbit coupling brings. The real moments on plutonium, and their order, may be quite different, or they may vanish.", "The magnetic order is undecided, since an order that lay near or below parallel spins in rougher runs has no final run on this structure.", "The ground state's band edges weren't searched for again with spin–orbit coupling, so its gap with that may be too wide."]}, "run_times": {"this_property": ["HSE06 single point with band energies, 2 runs (36 atoms, 12 k-points, bands at 7 k-points, spin-polarised): 26 to 37 min each on 16 vCPUs (Intel Xeon).", "PBEsol+U single point, 2 runs (36 atoms, 6 k-points, spin-polarised): 65 s to 3.1 min each on 4 vCPUs (Intel Xeon).", "PBEsol+U search for the lowest filling of the orbitals (36 atoms, 6 k-points, spin-polarised, light settings): 5.3 min on 4 vCPUs (Intel Xeon).", "Together these used 17 vCPU-hours."]}}